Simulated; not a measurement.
{"formula": "TiIr", "space_group": "Amm2", "property": "Bader charges", "method": {"name": "r²SCAN, with Bader's analysis of the density", "program": "our DFT code", "known_error": "In our tests on over 100 crystals, our DFT code's and VASP's mean charges of an element differed by 0.01 e in the median, and by about 0.3 e at most, in perchlorates, where our DFT code's match a calculation with all the electrons."}, "notes": ["Sites are numbered by element in the order of the structure's list, and are given only where an element's atoms differ by 0.05 e or more.", "A Bader charge is not an oxidation state: in a salt it's usually smaller, and in an alloy it also counts how the atoms share the space.", "Our own script averages the atoms' charges, and gives any maximum of the density on a bond between two like atoms of a non-metal or metalloid to those atoms.", "Electrons between the atoms, as in an electride, count as an atom's unless the density has a maximum there.", "The values leave out spin–orbit coupling."], "caution": "The crystal's structure or ground state is in some doubt; see the notes after the results.", "values": {"mean_charges_e": {"Ti": 1.54, "Ir": -1.54}, "charges_of_unlike_sites_e": {"Ir1": -1.61, "Ir2": -1.5}, "mean_basin_volumes_Å3": {"Ti": 9.0, "Ir": 20.9}}, "structure": {"cell": {"a": 2.904, "b": 13.363, "c": 4.621}, "sites": [["Ti", "2a", 0, 0, 0], ["Ti", "4d", 0, 0.1623, 0.4233], ["Ir", "2b", 0.5, 0, 0.5352], ["Ir", "4e", 0.5, 0.1728, 0.9205]], "relaxed_in": "r²SCAN", "starting_structure": "a calculated one from the Alexandria database"}, "ground_state": {"method": "r²SCAN", "program": "our DFT code", "energy_above_hull_meV_per_atom": 33, "magnetic_order": "none"}, "notes_on_the_results": {"notes": ["The remaining notes are on the crystal's structure and ground state.", "The crystal lies 33 meV per atom above another structure of this formula, one from OQMD in space group Cmmm.", "Another structure of this formula, a measured one (COD 1523519) in space group P4/mmm, lies 9 meV per atom below the crystal."]}, "run_times": {"this_property": ["Our DFT code, r²SCAN single point with Bader charges (6 atoms, 1,008 k-points): 58 s on 4 vCPUs (Intel Xeon)."]}}